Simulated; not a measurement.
{"formula": "Ti2Cu2Ga3", "space_group": "Cmcm", "property": "magnetic ground state among collinear orders", "method": {"name": "r²SCAN", "program": "dft", "known_error": "On metals with no moment on V to Ni or in an f shell in our tests, it told rightly whether a magnet has a net moment or is an antiferromagnet in 4 of 7, gave moments to 7 of 18 that have no magnetic order, and made weak magnets' moments several times too large. Its competing phases and elements may have used any of our builds. Put on one zero, their energies agreed within 0.13 meV per atom in nine of ten, but about one magnetic run in fifty ended in another state."}, "notes": ["The moments are spins alone, and a site's is that within a sphere whose radius is about 0.4 of its atom's shortest bond.", "A label such as Ti1 counts that element's sites, in the structure's order."], "values": {"magnetic_order": "antiferromagnetic", "kind_of_order_is_decided_in_this_method": false, "net_moment_μB_per_formula_unit": 0.0, "site_moments_μB": {"Ti1": [0.17, -0.17]}}, "structure": {"cell": {"a": 4.084, "b": 18.141, "c": 5.453}, "sites": [["Ti", "4c", 0, 0.0175, 0.25], ["Ti", "4c", 0, 0.8566, 0.25], ["Cu", "8f", 0, 0.2869, 0.0086], ["Ga", "4c", 0, 0.17, 0.25], ["Ga", "8f", 0, 0.4255, 0.012]], "relaxed_in": "r²SCAN", "starting_structure": "a calculated one from the Alexandria database"}, "ground_state": {"method": "r²SCAN", "program": "dft", "energy_above_hull_meV_per_atom": 55}, "notes_on_the_results": {"notes": ["The magnetic order is undecided, since the lowest states are too close to rank with confidence. The values are for one of them. Spins are parallel out to 8.63 Å, and opposed in all of the Ti1–Ti1 pairs at 9.10 Å and in none at 9.16 Å. The spins form alternating (100) layers, 2.0 Å apart. Only some starts reach its moments, and DFT often gives such a metal moments that the real one lacks, so this one's may not be real.", "This is the lowest state found from ten collinear starts. With the full k-points, and relaxed only where that promised a gain, this state lies 2.0 meV per magnetic atom below the state without moments. Relaxing this order promised next to no gain, so its structure is the one to which the parallel start relaxed. The atoms that count as magnetic here are half of the Ti."]}}